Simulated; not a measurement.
{"formula": "LiPu2Nb3N6", "space_group": "C2/m", "property": "band gap", "method": {"name": "HSE06, without phonons or spin–orbit coupling", "program": "dft", "known_error": "In our tests HSE06 left no gap in two magnets that are measured to have one of about 1 eV or more."}, "notes": ["The calculation keeps the crystal's symmetry, so it could miss a gap that needs orbitals or charges to order, or atoms to pair.", "The remaining notes are on the crystal's structure and ground state.", "A partly filled 5f shell has several states in r²SCAN, and a calculation can end in one that is up to 0.1 eV per atom above the lowest, with another gap and another ranking of the magnetic orders. In our tests, r²SCAN's volumes for metals with moments on plutonium ran from 6% too small to 10% too large.", "The ground state's moments on plutonium are the spins alone, without the orbital moments that spin–orbit coupling brings. The real moments on plutonium, and their order, may be quite different, and in many such metals they vanish.", "r²SCAN puts the filled 5f levels of plutonium too high and the empty ones too low, so the real gap may be much wider than r²SCAN's.", "The ground state's two gaps alone don't show whether spin–orbit coupling has inverted the bands.", "r²SCAN can choose the wrong magnetic order, or give one to a crystal that really has none."], "caution": "The crystal's structure or ground state is in some doubt; see the notes after the results.", "structure": {"cell": {"a": 14.279, "b": 3.201, "c": 6.502, "beta": 104.95}, "sites": [["Li", "2a", 0, 0, 0], ["Pu", "4i", 0.3414, 0, 0.6817], ["Nb", "2c", 0, 0, 0.5], ["Nb", "4i", 0.3475, 0, 0.1819], ["N", "4i", 0.1636, 0, 0.5998], ["N", "4i", 0.1673, 0, 0.0566], ["N", "4i", 0.4929, 0, 0.2557]], "relaxed_in": "r²SCAN", "starting_structure": "a calculated one from the Alexandria database"}, "values": {"band_gap_eV": 0.0}, "ground_state": {"method": "r²SCAN", "program": "dft", "energy_above_hull_meV_per_atom": 42, "band_gap_eV": 0.08, "band_gap_with_spin_orbit_eV": 0.08, "magnetic_order": "antiferromagnetic"}, "notes_on_the_results": {"notes": ["The valence and conduction bands overlap, by at least 0.68 eV.", "The remaining notes are on the crystal's structure and ground state.", "Against the structure on which the magnetic orders were first compared, the lowest one's relaxation strains the crystal by up to 1.6% and shifts atoms by up to 0.10 Å."]}, "run_times": {"this_property": ["HSE06 single point with band energies, 4 runs (24 atoms, 40 k-points, bands at 8 k-points, spin-polarised): 30 to 57 min each on 16 vCPUs (Intel Xeon), summing to 2.9 h.", "PBEsol+U single point, 3 runs (24 atoms, 10 k-points, spin-polarised): 24 s to 4.4 min each on 4 vCPUs (Intel Xeon), summing to 5.5 min.", "PBEsol+U search for the lowest filling of the orbitals (24 atoms, 10 k-points, spin-polarised, light settings): 14 min on 4 vCPUs (Intel Xeon).", "Together these used 47 vCPU-hours."]}}